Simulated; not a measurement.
{"formula": "ScMn3C2", "space_group": "Amm2", "property": "plasma frequency and Fermi velocity", "method": {"name": "r²SCAN", "program": "The DFT code and BoltzTraP2 26.3.1", "known_error": "In our tests on 28 metals, its plasma frequencies missed the measured ones by 13% in the median and were mostly too high, most of all in the magnets Fe and FeSn, at 1.7 and 2.6 times the measured."}, "notes": ["BoltzTraP2 interpolated the bands from 458 irreducible k-points. The sums over the Fermi surface are at 300 K, without spin–orbit coupling. The plasma frequency is Drude's, unscreened. All electrons are taken to have one mean free path λ, which isn't calculated. Correlations that make electrons heavier are left out.", "These are the figures of the magnetic order that is given, and can change much with that order.", "The remaining notes are on the crystal's structure and ground state.", "r²SCAN can give a metal moments that are too large, or that the real one lacks, and can choose the wrong order."], "structure": {"cell": {"a": 2.992, "b": 6.404, "c": 7.335}, "sites": [["Sc", "2a", 0, 0, 0], ["Mn", "2a", 0, 0, 0.4066], ["Mn", "4e", 0.5, 0.1964, 0.7127], ["C", "2a", 0, 0, 0.6821], ["C", "2b", 0.5, 0, 0.2337]], "relaxed_in": "r²SCAN", "starting_structure": "a calculated one from the Alexandria database"}, "values": {"plasma_frequency_eV": 2.97, "rms_fermi_velocity_1e5_m_per_s": 2.75, "resistivity_times_mean_free_path_1e-16_ohm_m2": 15.8, "lowest_plasma_frequency_eV": 2.4, "highest_plasma_frequency_eV": 3.35, "resistivity_times_mean_free_path_along_best_axis_1e-16_ohm_m2": 13.0, "resistivity_times_mean_free_path_along_worst_axis_1e-16_ohm_m2": 22.6, "spin_polarisation_of_current_percent": -18}, "ground_state": {"method": "r²SCAN", "program": "dft", "energy_above_hull_meV_per_atom": 92, "magnetic_order": "ferromagnetic"}, "notes_on_the_results": {"notes": ["The plasma frequency is 3.35 eV along a, 3.08 along b and 2.40 along c, with a root mean square of 2.97.", "The resistivity times λ is 13.0 × 10⁻¹⁶ Ω m² along a, 14.4 along b and 22.6 along c, with a harmonic mean of 15.8.", "The mean plasma frequency is 1.90 eV for the majority spin and 2.28 eV for the minority spin, which add in squares. In these sums the two spins have 0.23 and 0.29 states per eV and atom, with root-mean-square velocities of 2.62 and 2.85 × 10⁵ m/s. With one relaxation time, the current's spin polarisation is 18%, in favour of the minority spin."]}, "run_times": {"this_property": ["r²SCAN single point with band energies, 3 runs (6 atoms, 1,440 k-points, spin-polarised): from 9 s (bands at 185 k-points) to 17 s (bands at 458 k-points) on 16 vCPUs (AMD EPYC), summing to 37 s.", "BoltzTraP2, band interpolation and Boltzmann transport, 2 runs (6 atoms, 8 bands): 4 s (185 irreducible k-points) and 5 s (458 irreducible k-points) on 4 vCPUs (AMD EPYC).", "Together these used 10 vCPU-minutes."]}}